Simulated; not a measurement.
{"formula": "CuAlBr4", "space_group": "P-42c", "property": "point defect", "of": {"defect": "interstitial Cu"}, "method": {"name": "r²SCAN+rVV10 supercell at one k-point, searched from several starting structures in PBEsol, corrected for its size, and set against HSE06's band edges", "program": "VASP 6.6.1, with our DFT code for the band edges and the permittivity, and pydefect 0.10.1 for the correction"}, "notes": ["Charges from +3 to −1 were calculated, in a supercell of 48 atoms whose images lie 11.2 Å apart. There, at one mean-value k-point, away from Γ, VASP relaxed 15 defect structures with PBEsol, and then, with r²SCAN+rVV10, the best at each charge that the defect held. A relaxation stops, often at its first step in the second functional, once it is predicted to gain under 4 meV more in the first or 8 meV in the second, and that gain is counted. One that runs out of steps may have up to 50 meV left. The size correction (after Kumagai and Oba) uses a static permittivity of 4.6 to 5.6 by axis.", "The remaining notes are on the crystal's structure and ground state.", "r²SCAN+rVV10 puts Cu's and Ag's filled d levels too high, so such a compound's gap is typically 1 to 2 eV too narrow, and can close."], "caution": "Some of these results are doubtful; see the notes after them.", "values": {"host_band_gap_eV": 3.99, "stable_charges": [1, -1], "transition_levels": [{"charges": "+1/-1", "above_valence_band_eV": 2.64, "below_conduction_band_eV": 1.34}], "formation_energy_with_fermi_level_at_valence_band_top_eV": {"+1": -0.24, "0": 2.56, "-1": 5.05}, "formation_energy_with_fermi_level_in_mid_gap_eV": 1.76, "growth_for_these_energies": {"chemical_potentials_from_elements_at_0_K_eV": {"Cu": 0.0}, "in_equilibrium_with": ["elemental Cu", "solid AlBr₃ (structure by analogy)"]}, "capture_of_a_carrier": {"charge_before": -1, "captures": "hole", "zero_phonon_line_eV": 2.49, "relaxation_energy_eV": null, "mean_phonon_energy_meV": null, "huang_rhys_factor": null, "classical_barrier_to_nonradiative_capture_eV": null, "emission_peak_if_radiative_eV": null, "emission_width_at_300_K_eV": null}}, "structure": {"cell": {"a": 5.617, "c": 10.573}, "sites": [["Cu", "2e", 0, 0, 0], ["Al", "2b", 0.5, 0, 0.25], ["Br", "8n", 0.2479, 0.265, 0.6267]], "relaxed_in": "r²SCAN+rVV10", "starting_structure": "a measured one from the Crystallography Open Database"}, "ground_state": {"method": "r²SCAN+rVV10", "program": "our DFT code", "energy_above_hull_meV_per_atom": 0, "magnetic_order": "none"}, "notes_on_the_results": {"notes": ["Aligned by the mean electrostatic potential, HSE06's valence-band top lies 1.06 eV below r²SCAN+rVV10's, and its conduction-band bottom 0.22 eV above r²SCAN+rVV10's, whose gap is 2.70 eV with the supercell's settings. Unless it is said below, a deep level stays put while those edges move, so its depth changes by that edge's shift.", "The level (+1/−1) takes more than one electron at once (negative U), and there the charge 0 lies 0.16 eV higher.", "At a charge of +1, it has 4 Br at 2.43 Å. At a charge of −1, it has 1 Al at 2.30 Å, 1 Cu at 2.34 Å and 2 Br at 2.37 to 2.48 Å, and one Br atom has moved 1.3 Å away from it.", "By these energies the crystal can't form from Br₂ at 1000 K and 1 bar (−1.08 eV for Br), so the growth that needs the least of that gas is taken, whether or not it is the best.", "At a charge of −1 the defect can capture a hole from the valence-band top, which frees 2.49 eV. The energy that the atoms then give to phonons is uncertain, since before they move the captured carrier may lie partly in a band, so it isn't given, and nor is what follows from it. Any error in HSE06's gap passes into these energies. This capture is at the level (0/−1), 2.49 eV above the valence-band top and 1.50 eV below the conduction-band bottom. That isn't among the levels above, since the state at a charge of 0 misses being stable by 0.16 eV where it comes nearest. In that state, with one unpaired electron and 69% of the atoms' spin on two Cu and two Br, it has 1 Al at 2.42 Å, 1 Cu at 2.44 Å and 3 Br at 2.44 to 2.54 Å. Transitions within Cu's own d or f shells weren't calculated.", "Where Cu has a partly filled d or f shell, its levels are less sure, since r²SCAN misplaces such a shell. At a charge of −1, besides the usual starting structures, two of the structures began with this Cu in the void that it takes at a charge of +1, and one in another void that was used for the positive charges. In PBEsol and r²SCAN+rVV10 together, no such starting structure gave a clearly lower state that holds its charge. At −1, r²SCAN+rVV10 relaxed more than one structure, and the first was kept unless another lay over 0.05 eV lower, both with and without the size correction. At −1 a second structure is about as low, so which of them the defect takes is uncertain.", "With the Fermi level near enough to the valence-band top its energy may be below zero, and if so it would form until it had pushed the Fermi level back.", "Each charge's spin was chosen at a k-point that splits degenerate levels, and in PBEsol unless another came close there, so a higher one may be the true one. Only its likeliest places were calculated, so a lower one may have been missed. Only the nearest neighbours are listed, so longer bonds may be left out. HSE06 often makes so wide a gap too narrow, by a few tenths of an eV or, in the widest, by over 2 eV, so levels may lie further from one edge or both than is given, and one just inside the true gap may be missed. The edges' error also passes into the formation energies of charged states, and of those with a shallow or localised carrier.", "At one or more charges, the potentials at the distant atoms, on which the correction for the supercell's size is aligned, disagree among themselves. So that correction is unusually uncertain there, and the values that it's likeliest to spoil aren't given."], "on_the_method": {"known_error": "This sort of defect wasn't checked systematically, but donors' levels deeper than 0.1 eV were 0.4 eV from measured ones on average, and anion vacancies' 0.6 eV; formation energies were 0.5 eV off for Schottky and Frenkel pairs, nearly all in halides, and a like calculation of neutral oxygen vacancies was 0.8 eV off."}}, "run_times": {"this_property": ["Our DFT code, r²SCAN single point, 2 runs (12 atoms): 8 s (36 k-points) and 15 s (128 k-points) on 4 vCPUs (AMD EPYC).", "Our DFT code, r²SCAN single point with band energies, 3 runs (12 atoms): from 6 s (36 k-points, bands at 6 k-points) to 17 s (36 k-points, bands at 43 k-points) on 4 vCPUs (AMD EPYC), summing to 37 s.", "Our DFT code, HSE06 single point with band energies (12 atoms, 32 k-points, bands at 1 k-point): 52 s on 16 vCPUs (AMD EPYC).", "Our DFT code, r²SCAN DFPT Γ-point phonons, permittivity and Born charges with their ground state (12 atoms, 75 k-points, further k-points of its own for the field's response): 38 s on 16 vCPUs (AMD EPYC).", "pydefect, finite-size charge corrections, 19 runs: 1 to 3 s each on 4 vCPUs, summing to 40 s.", "Its runs, timed or not, include those on the perfect crystal, and any on an element, but not those behind its hull of competing phases."]}}